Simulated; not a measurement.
{"formula": "TiPd3", "space_group": "P6_3/mmc", "property": "dilute substitutional solute", "of": {"solute": "Al"}, "method": {"name": "r²SCAN supercell, relaxed in a fixed cell and corrected for its strain", "program": "dft", "known_error": "In pure non-magnetic metals, plain r²SCAN missed 22 measured heats of solution by 0.13 eV on average and up to 0.5, 32 changes of volume by 0.6 Å³ and up to 3.8, with transition metals' the worst, and 18 bindings with a vacancy by 0.07 eV and up to 0.2, and all three heats at saturation were 0.3 to 0.7 eV too high; no compound was checked."}, "notes": ["One atom of Al took the place of one of Ti or Pd in a supercell of 48 atoms that repeats every 9.5 Å, and the atoms were relaxed in the fixed cell. Each of four unlike sites was calculated.", "An element's sites are numbered in the order in which the structure lists them."], "values": {"replaces": "Ti", "site": ["Ti", "2c", "1/3", "2/3", 0.25], "heat_of_solution_from_its_element_eV": -2.47, "chemical_potential_of_the_replaced_atom_for_that_heat_from_its_element_eV": -2.16, "heat_of_solution_at_saturation_eV": -0.18, "change_of_volume_Å3_per_solute_atom": -1.4}, "structure": {"cell": {"a": 5.506, "c": 8.993}, "sites": [["Ti", "2a", 0, 0, 0], ["Ti", "2c", "1/3", "2/3", 0.25], ["Pd", "6g", 0.5, 0, 0], ["Pd", "6h", 0.8336, 0.6672, 0.25]], "relaxed_in": "r²SCAN", "starting_structure": "a calculated one from the Materials Project"}, "ground_state": {"method": "r²SCAN", "program": "dft", "energy_above_hull_meV_per_atom": 0, "magnetic_order": "none"}, "notes_on_the_results": {"notes": ["Its heat of solution on Ti2 is −2.47 eV, counted from fcc Al (space group Fm-3m), so dissolving it gives off heat. That is for the growth of the host that favours the solute most, with a chemical potential, counted from the element at 0 K, of −2.16 eV for Ti, in equilibrium with solid TiPd₅ (structure by analogy). The heat would be −2.12 eV on Ti1, −0.76 eV on Pd2 and −0.62 eV on Pd1, in the growth that favours each. So those differences needn't be site preferences. The Al prefers the site of Ti2 to that of Pd2 by 2.25 eV where the host is grown poorest in Ti, and the site of Ti2 to that of Pd2 by 0.09 eV where it is poorest in Pd. At saturation the heat on Ti2 is −0.18 eV, with chemical potentials, counted from the elements at 0 K, of −1.94 eV for Al and −1.82 eV for Ti, in equilibrium with solid Ti₃Pd₁₂Al from Alexandria. That heat depends on how stable solid Ti₃Pd₁₂Al really is, for which only a predicted structure was used. With little or no cost even then, it may dissolve far beyond the dilute limit, or form a compound that isn't listed.", "With the Al on Ti2, relaxing moves the nearest atoms: 12 Pd by 0.01 Å outwards. The Al stays on the site, and as nearest neighbours has 12 Pd at 2.76 Å. By the cell's stress and the host's bulk modulus, each atom of Al would shrink the crystal by 1.4 Å³, or 10% of a mean atom's volume. This state has no moments, and no run started with one on the solute.", "On Ti1 the Al would change the volume by −1.2 Å³, and has 12 Pd at 2.76 Å. On Pd2 it would change the volume by +1.3 Å³, and has 8 Pd at 2.64 to 2.71 Å and 4 Ti at 2.90 to 2.96 Å. On Pd1 it would change the volume by +1.1 Å³, and has 8 Pd at 2.67 Å and 4 Ti at 2.89 Å.", "No site between the atoms was calculated. Each cell was relaxed again after the Al had been pushed 0.3 Å off its place, so that no symmetry could hold it. That gained no more than 0.02 eV. A lower form may still have been missed. Zero-point motion and the entropy of vibrations are left out."]}, "run_times": {"this_property": ["Choice of a supercell: 2 s on 16 vCPUs (AMD EPYC).", "r²SCAN single point (16 atoms, 648 k-points): 96 s on 4 vCPUs (Intel Xeon Platinum 8175M).", "r²SCAN single point, 10 runs: from 15 s (16 atoms, 648 k-points) to 3.7 min (48 atoms, 6×6×6 k-mesh) on 16 vCPUs (AMD EPYC), summing to 14 min.", "r²SCAN relaxation in a fixed cell, 12 runs (48 atoms, 25 k-points): from 17 s (4 steps) to 78 s (5 steps) on 16 vCPUs (AMD EPYC), summing to 9.0 min.", "Together these used 6.2 vCPU-hours.", "Its runs, timed or not, include those on the perfect crystal, but not any shared ones behind its elements' energies and its competing phases."]}}